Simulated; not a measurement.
{"material": "amorphous Zr₉₃Y₇ oxide", "nominal_atomic_percent": {"O": 66.27, "Y": 2.36, "Zr": 31.37}, "how_its_cells_were_made": "The learned potential PET-MAD-S 1.6 cooled 6 melts of about 100 atoms (starting temperature 3600 to 4100 K) at 80 to 90 K/ps, with its pressure corrected to DFT's, to 45% of their starting temperature, and then to 300 K in a few ps. VASP, in r²SCAN+rVV10 without spin, then relaxed each glass's atoms and volume at 0 K. Springs kept the hot anions from pairing. So fast a quench leaves more disorder than a real glass has, and the composition may really crystallise or unmix.", "cell": "Number 4 of 6. One cell's values scatter about the glass's.", "atoms_in_the_cell": {"O": 66, "Y": 4, "Zr": 30}, "structure": {"method": "A learned potential's quench, last relaxed in r²SCAN+rVV10 by our DFT code.", "cubic_cell_side_angstrom": 10.835, "positions_angstrom": {"O": [[2.99, 2.72, 6.52], [6.75, 4.31, 5.28], [9.06, 3.11, 4.95], [6.19, 6.46, 7.47], [8.27, 1.12, 2.79], [0.99, 8.03, 4.86], [3.51, 6.84, 5.58], [1.22, 7.01, 2.32], [3.33, 7.61, 10.05], [8.96, 8.59, 3.31], [3.98, 2.67, 9.67], [1.93, 5.38, 4.14], [3.72, 6.94, 1.67], [9.83, 5.61, 4.16], [1.53, 8.99, 8.64], [6.93, 5.69, 2.26], [4.39, 4.72, 7.28], [1.0, 8.49, 0.23], [4.9, 1.16, 3.45], [0.56, 10.05, 6.5], [3.96, 8.15, 7.7], [5.84, 2.12, 6.1], [4.34, 4.7, 4.58], [10.77, 3.87, 9.38], [1.25, 1.75, 0.43], [0.65, 4.22, 6.3], [10.41, 10.61, 9.28], [2.93, 5.12, 9.99], [8.88, 6.27, 9.51], [6.59, 3.16, 2.88], [7.34, 0.13, 0.43], [1.09, 4.65, 0.93], [3.98, 10.13, 0.58], [6.04, 9.55, 6.03], [6.89, 0.08, 8.77], [5.63, 5.61, 10.08], [8.98, 9.35, 5.82], [2.1, 6.06, 7.56], [6.16, 2.37, 0.48], [2.95, 9.8, 5.93], [6.67, 8.24, 1.03], [4.1, 3.86, 1.49], [9.42, 3.91, 2.08], [8.19, 0.86, 6.01], [9.31, 8.72, 0.19], [8.87, 1.85, 8.26], [8.74, 8.97, 8.44], [4.18, 0.57, 7.72], [10.27, 0.6, 4.3], [0.43, 10.19, 2.31], [9.84, 6.37, 1.47], [5.2, 7.65, 3.88], [2.87, 9.23, 3.38], [0.7, 3.04, 3.36], [7.82, 4.14, 10.53], [1.88, 1.07, 8.92], [9.38, 1.92, 0.02], [8.79, 4.65, 7.36], [0.45, 6.35, 9.76], [10.64, 7.27, 7.33], [0.17, 1.6, 7.11], [5.8, 8.54, 9.49], [6.61, 3.23, 8.37], [6.63, 9.94, 3.24], [7.5, 6.64, 4.69], [1.84, 1.09, 4.91]], "Y": [[1.99, 10.43, 10.57], [9.62, 7.4, 5.37], [4.68, 9.97, 4.41], [10.35, 1.63, 2.02]], "Zr": [[0.4, 5.04, 2.86], [5.32, 9.75, 7.79], [7.57, 1.79, 9.92], [4.17, 6.32, 8.65], [8.35, 10.54, 4.33], [0.17, 2.42, 5.19], [5.61, 6.15, 5.54], [10.83, 1.8, 9.31], [7.82, 2.79, 6.6], [5.25, 2.96, 4.39], [7.57, 9.33, 10.13], [1.97, 6.57, 0.32], [7.02, 7.76, 2.94], [6.46, 1.07, 2.05], [10.53, 8.28, 9.31], [9.72, 4.91, 0.14], [2.18, 0.66, 6.96], [10.45, 8.36, 1.79], [4.7, 8.34, 0.47], [1.18, 10.09, 4.34], [10.79, 5.29, 7.93], [7.34, 5.29, 8.76], [1.98, 8.16, 6.87], [8.14, 4.6, 3.68], [4.61, 2.65, 7.82], [2.72, 3.36, 0.17], [2.65, 4.81, 5.99], [5.97, 4.39, 0.93], [2.93, 7.2, 3.59], [9.49, 10.65, 7.33]]}}, "density": {"method": "The volume that VASP's r²SCAN+rVV10 gave after the learned potential's quench.", "known_error": "It was 4% from the measured density (root mean square) in 45 oxide glasses and dense films.", "g_per_cm3": 5.41}, "thermal_conductivity": {"method": "Calculated by the harmonic theory of Allen and Feldman, in r²SCAN+rVV10 without spin, by our plane-wave PAW DFT code. That relaxed the cell's atoms again at its volume, to 0.003 eV/Å, and found its force constants by perturbation theory, at 500 eV and Γ. They were interpolated to 4×4×4 wavevectors, with the long-ranged forces of the Born charges. A mode's diffusivity sums its couplings to the others by the heat flux, and we gave that sum's delta function a Gaussian's standard deviation of 1.1 meV, which is four spacings of the lower half of the modes. The modes have Bose–Einstein statistics, and the structure is frozen at every temperature. Anharmonicity, the long free paths of sound waves, any electrons' heat and a film's interfaces are left out.", "known_error": "It usually reads low, and it failed its check on films. For about 55 bulk oxide glasses at room temperature, it gave a median 0.8 of the measured value, and 0.65 to 1.1 for eight in ten. About a quarter of those were measured as diffusivities, which we multiplied by our own heat capacities. For 19 oxide and nitride films the median was 0.8 too, but that range was 0.5 to 1.6, and it predicted the changes between one laboratory's films no better than assuming none. In–Zn and In–Ga–Zn oxides read 0.45 to 0.75, and no oxide of Hf or Zr could be checked. Other temperatures are nearly unchecked, and the cold values can be much lower still, as Si₃N₄'s was at 100 K.", "at_300_k_w_per_m_k": 1.02, "along_x_y_and_z_at_300_k_w_per_m_k": [1.03, 0.997, 1.03], "by_temperature_w_per_m_k": {"100 K": 0.486, "150 K": 0.696, "200 K": 0.844, "250 K": 0.947, "300 K": 1.02, "400 K": 1.1, "500 K": 1.15, "600 K": 1.18}}, "dielectric_response": {"method": "Perturbation theory in r²SCAN+rVV10 by our DFT code, on a shifted 2×2×2 mesh, with the ions' part from the harmonic modes at Γ. One soft mode can dominate that part in a cell.", "known_error": "These weren't themselves checked against measurements. In 356 oxide cells both constants were a median 2% above those of a method in VASP, whose static constant erred by about 25% against measured oxides. That one was 1.6 to 1.8 times too high for five of nine films with much La or Zr, and only 0.4 to 0.6 of the four highest measured constants, those of Nb₂O₅, SrTa₂O₆, LaLuO₃ and a bismuth borate.", "electronic_dielectric_constant": 4.56, "static_dielectric_constant": 21.7, "mean_born_charges_e": {"O": -2.53, "Y": 4.02, "Zr": 5.04}}, "run_times": ["r²SCAN+rVV10 relaxation, perturbation theory with a field and Allen–Feldman sums in our DFT code (100 atoms): 568 s on 16 vCPUs (AMD EPYC)."]}